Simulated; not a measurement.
{"formula": "GaPaMoO6", "space_group": "P4_2nm", "property": "refractive index and optical absorption", "method": {"name": "r²SCAN by independent particles, moved to HSE06's gap, without excitons, local fields, phonons or spin–orbit coupling", "program": "dft", "known_error": "In our tests on 54 crystals with direct gaps over 1.2 eV, it missed the refractive index measured below the gap by 3% on average, while Abbe numbers were about a quarter too high, and absorption near the edge was often only half the measured."}, "notes": ["The onsets share the error of HSE06's gap. In our three tests on gaps that end in an empty f level, HSE06 without spin–orbit coupling lay 0 to 1.1 eV above the measured optical gap.", "The remaining notes are on the crystal's structure and ground state.", "Few compounds of Pa have been made, so a missing competing phase is likelier than usual.", "Where empty 5f levels set the gap, that in r²SCAN can be far narrower than a hybrid functional's, and we haven't tested it against measurement."], "caution": "Some of these results are doubtful; see the notes after them.", "values": {"refractive_index_at_long_wavelengths": 2.56, "electronic_permittivity": 6.56, "refractive_index_at_589_nm": 2.44, "refractive_index_at_589_nm_by_polarisation": {"across c": 2.44, "along c": 2.46}, "birefringence_at_long_wavelengths": 0.192, "birefringence_at_589_nm": 0.021, "abbe_number": null, "onset_of_direct_absorption_at_1_per_μm_eV": 1.7, "onset_above_band_gap_eV": 0.01, "onset_of_direct_absorption_at_10_per_μm_eV": 1.83, "direct_absorption_at_589_nm_per_μm": 19, "efficiency_of_an_ideal_solar_cell_0.5_μm_thick_by_direct_absorption_percent": 28.5}, "structure": {"cell": {"a": 4.776, "c": 9.557}, "sites": [["Ga", "2a", 0, 0, 0], ["Pa", "2a", 0, 0, 0.3432], ["Mo", "2a", 0, 0, 0.6648], ["O", "4c", 0.1842, 0.1842, 0.8377], ["O", "4c", 0.2173, 0.2173, 0.1582], ["O", "4c", 0.2164, 0.2164, 0.5108]], "relaxed_in": "r²SCAN", "starting_structure": "a calculated one from the Alexandria database"}, "ground_state": {"method": "r²SCAN", "program": "dft", "energy_above_hull_meV_per_atom": 159, "magnetic_order": "none"}, "notes_on_the_results": {"notes": ["Every transition is moved up by 1.22 eV, which makes the least direct gap 1.70 eV, as in HSE06. That is also its band gap, to within 0.02 eV.", "The transition across r²SCAN's least direct gap, at A, is weak: its Kane energy 2|p|²/m is 0.12 eV, as a mean over polarisations (0.18 across c and 0.00 along c). That is summed over the 2 transitions within about 0.03 eV of the lowest. No transition at that point up to 3.0 eV higher has a mean Kane energy of 1 eV.", "The polarisations' onsets lie close together: their spread, from where one reaches 1 per μm to where all do, is 0.04 eV.", "Up to 9 eV, the mean ε₂, smoothed by 0.1 eV, has peaks of 7.3 at 2.0 eV, 2.0 at 3.2 eV, 2.7 at 4.1 eV and 7.3 at 5.4 eV.", "Light of 589 nm lies above the direct gap, so the index there is the real part of a complex one, which we haven't tested and which can change fast with the wavelength. The mean index doesn't rise from 656 nm to 486, where it is 3.58 and 2.01, so it has no Abbe number.", "Sunlight (AM1.5G) offers 22.7 mA/cm² above the band gap of 1.69 eV, of which a film 500 nm thick on a mirror, with no reflection at its front, absorbs 22.2. With only the radiative loss of a perfect absorber with that gap, a film's efficiency would be 28.5%. That is as uncertain as the absorption near the edge.", "The shift exceeds the gap that it corrects, so the strength of the absorption near the edge is uncertain. If p, d or f levels of Pa form a band edge, spin–orbit coupling mixes them, which can brighten a weak or forbidden transition, though not one that parity forbids. r²SCAN misplaces the f levels of Pa, so the transitions from or to them are unreliable."]}, "run_times": {"this_property": ["HSE06 single point with band energies (18 atoms, 64 k-points, bands at 2 k-points): 1.9 min on 16 vCPUs (Intel Xeon).", "r²SCAN single point with independent-particle optics (18 atoms, 144 k-points, 160 bands, k·p interpolation between the k-points): 2.1 min on 4 vCPUs (Intel Xeon).", "r²SCAN single point with independent-particle optics (18 atoms, 144 k-points, 1 k-point for the optics, 55 empty bands): 61 s on 4 vCPUs (Intel Xeon).", "Together these used 42 vCPU-minutes."]}}